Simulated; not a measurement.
{"formula": "V3Mn2Al", "space_group": "P4mm", "property": "relaxed structure and formation energy", "method": {"name": "r²SCAN", "program": "dft", "known_error": "On magnetic metals in our tests, it missed measured formation enthalpies by 0.08 eV per atom and volumes by 2% on average. Its competing phases and elements may have used any of our builds. Put on one zero, their energies agreed within 0.13 meV per atom in nine of ten, but about one magnetic run in fifty ended in another state."}, "notes": ["A learned potential took the relaxation's first steps, and DFT finished it. No distortion of lower symmetry was looked for, except any that an order of spins or orbitals brings, so the crystal may be unstable against one.", "The hull is built from a list of measured and predicted phases of these elements, in the same method. Most of those were relaxed by a learned potential and then loosely by DFT, which in a few left the potential's cell as it was.", "In our tests the cohesive energies of 22 transition metals missed by 0.4 eV per atom on average, and a compound carries its elements' errors in proportion.", "The states at the Fermi level are averaged over about 0.1 eV.", "A label such as V1 counts that element's sites, in the structure's order.", "The formation energy is relative to bcc V, antiferromagnetic δ-Mn (lower in r²SCAN than its usual form) and fcc Al.", "Our list of phases has no other structure of this formula, so none was compared.", "r²SCAN can give a metal moments that are too large, or that the real one lacks, and can choose the wrong order.", "r²SCAN's large moments on V made several metals' volumes over 5% too large in our tests."], "values": {"formation_energy_eV_per_atom": -0.205, "energy_above_hull_meV_per_atom": 82, "cohesive_energy_eV_per_atom": 4.22, "band_gap_eV": 0.0, "states_at_fermi_level_per_eV_per_atom": 0.65, "unenhanced_sommerfeld_coefficient_mJ_per_K2_per_mol_of_atoms": 1.54, "density_g_per_cm3": 5.94, "volume_Å3_per_atom": 13.5, "magnetic_order": "ferrimagnetic", "kind_of_order_is_decided_in_this_method": true, "net_moment_μB_per_formula_unit": 2.61, "dimensions_of_bonding": 3, "is_polar": true, "nearest_neighbours_Å": {"V–Mn": 2.53, "Mn–Al": 2.63}, "neighbours": {"V1": "5 Mn (4 at 2.54 and 1 at 3.16 Å), 4 Al at 2.68 Å and 5 V (1 at 2.88 and 4 at 3.01 Å)", "V2": "5 Mn (4 at 2.60 and 1 at 2.90 Å) and 9 V (4 at 2.62, 1 at 2.88 and 4 at 3.01 Å)", "V3": "5 Mn (4 at 2.53 and 1 at 3.02 Å), 8 V (4 at 2.62 and 4 at 3.01 Å) and 1 Al at 2.91 Å", "Mn1": "6 V (4 at 2.53, 1 at 2.90 and 1 at 3.16 Å), 4 Al at 2.63 Å and 4 Mn at 3.01 Å", "Mn2": "9 V (4 at 2.54, 4 at 2.60 and 1 at 3.02 Å), 4 Mn at 3.01 Å and 1 Al at 3.01 Å", "Al": "5 Mn (4 at 2.63 and 1 at 3.01 Å), 5 V (4 at 2.68 and 1 at 2.91 Å) and 4 Al at 3.01 Å"}, "lowest_mixture_of_other_formulas": [{"formula": "V3Al", "space_group": "Fm-3m", "share_of_atoms": 0.333, "formation_energy_eV_per_atom": -0.278, "structure_is_from": "our own calculations"}, {"formula": "VMn", "space_group": "Pm-3m", "share_of_atoms": 0.333, "formation_energy_eV_per_atom": -0.224, "structure_is_from": "the Materials Project"}, {"formula": "Mn2VAl", "space_group": "Fm-3m", "share_of_atoms": 0.333, "formation_energy_eV_per_atom": -0.359, "structure_is_from": "the Materials Project"}], "energy_above_that_mixture_meV_per_atom": 82}, "structure": {"cell": {"a": 3.009, "c": 8.941}, "sites": [["V", "1a", 0, 0, 0], ["V", "1a", 0, 0, 0.3219], ["V", "1b", 0.5, 0.5, 0.4929], ["Mn", "1a", 0, 0, 0.6462], ["Mn", "1b", 0.5, 0.5, 0.1555], ["Al", "1b", 0.5, 0.5, 0.8186]], "relaxed_in": "r²SCAN", "before_relaxation": {"source": "a calculated one from the Open Quantum Materials Database", "space_group": "P4mm", "cell": {"a": 2.881, "c": 8.969}, "sites": [["V", "1a", 0, 0, 0], ["V", "1a", 0, 0, 0.3107], ["V", "1b", 0.5, 0.5, 0.4883], ["Mn", "1a", 0, 0, 0.6288], ["Mn", "1b", 0.5, 0.5, 0.1535], ["Al", "1b", 0.5, 0.5, 0.802]]}}, "run_times": {"relaxation_and_ground_state": ["The learned potential PET-OMat, first guess at the structure, which DFT may not use (6 atoms): 11 s on 4 vCPUs (AMD EPYC).", "r²SCAN single point, 3 runs (6 atoms, spin-polarised): from 77 s (486 k-points, light settings) to 96 s (128 k-points) on 4 vCPUs (AMD EPYC), summing to 4.3 min.", "r²SCAN relaxation, 2 runs (6 atoms, 7 steps): 18 s (432 k-points) and 39 s (486 k-points, spin-polarised) on 4 vCPUs (AMD EPYC).", "r²SCAN relaxation (12 atoms, 288 k-points, spin-polarised, 7 steps): 22 s on 16 vCPUs (AMD EPYC).", "r²SCAN single point, 41 runs: from 9 s (6 atoms, 648 k-points, spin-polarised, light settings) to 33 s (12 atoms, 324 k-points, spin-polarised, light settings) on 4 vCPUs (AMD EPYC), summing to 14 min.", "r²SCAN single point, 10 runs (12 atoms, spin-polarised): from 11 s (294 k-points, light settings) to 24 s (400 k-points, light settings) on 16 vCPUs (AMD EPYC), summing to 3.0 min.", "r²SCAN single point with band energies (6 atoms, 1,024 k-points, bands at 247 k-points, spin-polarised): 19 s on 16 vCPUs (AMD EPYC).", "Together these used 2.3 vCPU-hours."]}}